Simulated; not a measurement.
{"formula": "Sr5Ti2N6", "space_group": "P-1", "property": "band gap under pressure", "method": {"name": "r²SCAN, from cells of slightly less and more volume with the shape and atoms relaxed, at 0 K", "program": "dft", "known_error": "In our tests of r²SCAN on nine mostly stiff crystals without moments, the gap's dE/d ln V was on average 1.0 eV from the measured one and its dE/dP 7 meV per GPa, though a soft crystal's error per GPa can be many times that."}, "notes": ["The remaining notes are on the crystal's structure and ground state.", "The gap in r²SCAN is typically 20 to 30% too narrow, by our tests."], "caution": "The crystal's structure or ground state is in some doubt; see the notes after the results.", "structure": {"cell": {"a": 6.194, "b": 9.22, "c": 9.28, "alpha": 106.29, "beta": 103.01, "gamma": 107.67}, "sites": [["Sr", "2i", 0.0352, 0.2096, 0.0392], ["Sr", "2i", 0.1429, 0.3536, 0.4402], ["Sr", "2i", 0.1862, 0.9339, 0.3969], ["Sr", "2i", 0.1872, 0.4922, 0.8554], ["Sr", "2i", 0.4422, 0.0901, 0.871], ["Ti", "2i", 0.4226, 0.6497, 0.3034], ["Ti", "2i", 0.4582, 0.7422, 0.7044], ["N", "2i", 0.2209, 0.6713, 0.136], ["N", "2i", 0.2396, 0.7654, 0.8127], ["N", "2i", 0.2565, 0.0637, 0.1928], ["N", "2i", 0.2587, 0.1912, 0.65], ["N", "2i", 0.2822, 0.6835, 0.4763], ["N", "2i", 0.4503, 0.4344, 0.262]], "relaxed_in": "r²SCAN", "starting_structure": "a guess, made by putting other elements into another crystal's structure, and relaxing or resizing it with learned potentials"}, "values": {"gap_slope_with_pressure_meV_per_GPa": 51.0, "gap_slope_with_log_volume_eV": -4.02, "least_direct_gap_slope_with_log_volume_eV": -4.06, "hydrostatic_bulk_modulus_GPa": 78.8}, "ground_state": {"method": "r²SCAN", "program": "dft", "energy_above_hull_meV_per_atom": 0, "band_gap_eV": 1.9, "magnetic_order": "none"}, "notes_on_the_results": {"notes": ["With 2% less and more volume (steps of 0.02 in ln V), and the shape and atoms relaxed, the pressure changes by +1.65 and −1.51 GPa, which is a bulk modulus of 78.8 GPa. Each 1% of volume changes a by 0.34%, b by 0.28% and c by 0.37%, and the angles too.", "The r²SCAN gap changes by +81 meV when squeezed and by −80 meV when stretched, so dE/d ln V is −4.02 eV and dE/dP is 51.0 meV per GPa.", "The least direct gap changes by +83 meV when squeezed and by −79 meV when stretched, so its dE/d ln V is −4.06 eV and its dE/dP is 51.5 meV per GPa.", "The remaining notes are on the crystal's structure and ground state.", "Learned potentials relaxed some other structures of this formula and put them higher, and DFT didn't calculate them, so one may still be lower."]}, "run_times": {"this_property": ["r²SCAN relaxation in a fixed cell, 11 runs (26 atoms, 96 k-points): from 30 s (3 steps) to 70 s (5 steps) on 16 vCPUs (AMD EPYC), summing to 9.7 min.", "r²SCAN single point with band energies, 3 runs (26 atoms, 24 k-points, bands at 79 k-points): 19 to 22 s each on 16 vCPUs (AMD EPYC), summing to 63 s.", "Together these used 2.9 vCPU-hours."]}}